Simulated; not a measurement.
{"formula": "Ta2O3(SeO4)2", "space_group": "R-3m", "property": "lattice thermal conductivity", "of": {"temperature_K": 300}, "method": {"name": "harmonic phonons by finite displacements in r²SCAN+rVV10", "program": "Our DFT code for the forces and phonopy 4.13 for the interpolation, with our own scripts for the force constants and sums", "known_error": "In our tests of r²SCAN, 11 of 136 crystals with a measured structure had an imaginary mode, and in 7 crystals whose lowest mode was at 20i to 73i cm⁻¹, VASP's lay within 9 cm⁻¹ of it."}, "notes": ["Wavevectors q are in the reciprocal axes of the conventional cell.", "The values leave out spin–orbit coupling.", "The remaining notes are on the crystal's structure and ground state.", "In a wide-gap oxide of Ti, V, Nb, Ta, Mo or W, the gap in r²SCAN+rVV10 is typically 0 to 15% below the measured edge of absorption, by our tests."], "caution": "Some of these results are doubtful; see the notes after them.", "structure": {"cell": {"a": 5.44, "c": 24.887}, "sites": [["Ta", "6c", 0, 0, 0.1246], ["Se", "6c", 0, 0, 0.3822], ["O", "6c", 0, 0, 0.3184], ["O", "9d", 0.5, 0, 0.5], ["O", "18h", 0.1619, 0.8381, 0.5923]], "relaxed_in": "r²SCAN+rVV10", "starting_structure": "a calculated one, made by putting other elements into a structure from the Materials Project or the Crystallography Open Database and relaxing it with the learned potential PET-OMat"}, "values": {"conductivity_W_per_m_K": null}, "ground_state": {"method": "r²SCAN+rVV10", "program": "our DFT code", "energy_above_hull_meV_per_atom": 37, "magnetic_order": "none"}, "notes_on_the_results": {"notes": ["No conductivity was calculated, since the Boltzmann equation needs every phonon to be real.", "There are imaginary modes at 4 of the 4 wavevectors that were calculated. The lowest calculated mode is 66i cm⁻¹ at q = (0, 0, 3/2). It has 90% of its kinetic energy on O. O moves furthest. So the crystal would distort at 0 K, unless zero-point motion prevents it. Heat can make such a structure stable, which harmonic phonons can't show."]}, "run_times": {"this_property": ["Our DFT code, r²SCAN+rVV10 single point (15 atoms, 128 k-points): 16 s on 4 vCPUs (AMD EPYC).", "Our DFT code, r²SCAN+rVV10 single point, 49 runs: from 6 s (15 atoms, 128 k-points) to 29 s (30 atoms, 64 k-points) on 16 vCPUs, summing to 14 min.", "Our DFT code, r²SCAN DFPT permittivity and Born charges with their ground state (15 atoms, 49 k-points, further k-points of its own for the field's response): 16 s on 16 vCPUs (AMD EPYC).", "phonopy, phonon spectrum and thermal properties from given force constants (15 atoms): 3 s on 4 vCPUs (AMD EPYC).", "phonopy, phonon density of states from given force constants (15 atoms): 2 s on 4 vCPUs (AMD EPYC).", "Together these used 3.8 vCPU-hours."]}}